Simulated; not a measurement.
{"material": "A free film of monoclinic (P2₁/c) Hf0.5Zr0.5O2 with (011) faces, 3 layers of cations thick, at its crystal's own lattice, bare", "series": ["A free film of monoclinic (P2₁/c) Hf0.5Zr0.5O2 with (011) faces, at its crystal's own lattice, bare. What changes is the thickness.", "A free film of a compound in the phase monoclinic (P2₁/c) with (011) faces, 3 layers of cations thick, at its crystal's own lattice, bare. What changes is the compound.", "A free film of Hf0.5Zr0.5O2 with faces that come from the fluorite cube's {110}, 3 layers of cations thick, at its crystal's own lattice, bare. What changes is the phase and its face."], "method": "Plane-wave PAW DFT in VASP 6.6.1, with static nuclei and a 600 eV cutoff, on a neutral periodic film of Zr3Hf3O12 with 14 Å of vacuum and a dipole correction. It was cut from the crystal's r²SCAN+rVV10 structure (indexed on a cell of 5.107, 5.209 and 5.268 Å at 90.0°, 99.2° and 90.0°), with a face of 5.107 × 7.409 Å at 83.5°. Hf and Zr fill alternate planes, which cross the film. Energies are on a 3×1 k-mesh that is shifted off Γ. Levels are on a 2×2 one with Γ, which can miss a band's edge, and so are HSE06's energies, as differences from r²SCAN+rVV10's. One-shot HSE06 is HSE06's energy and levels on r²SCAN+rVV10's orbitals, without self-consistency. There is no vibrational energy, substrate or electrode. The learned potential PET-MAD, with an electrostatic term of ours, relaxed 948 arrangements of a face on 2 cuts between the layers of cations, with the inside held, and then 18 whole films. It also relaxed 2 starts made from the forms that like films take at another thickness or strain, in a smaller cell or in a like compound, or from its own with Hf and Zr exchanged. With steps from PET-MAD, r²SCAN+rVV10 relaxed 2 structures, and this is the lowest that keeps the phase. The others ended +0.12 eV from it. No larger cell was searched, and no other phase unless this film or a like one fell into it. Every atom was free, with no symmetry. The other functionals' values are single points on that structure and on its crystal's. By our own marks, a film keeps its phase if at most a twentieth of its middle layers' bonds break, as few are new, and as vectors they lie within 0.42 Å of the crystal's on average. A bond that moves by over 1.2 Å counts as broken.", "known_errors": ["r²SCAN+rVV10's bare surface energies, as means over Wulff shapes, against 17 measured on oxides, nearly all by calorimetry on powders: 28% off on average (our mark is 25%), and 7 are too large in size; the changes between them are 79% off (mark 50%), and 37 of 49 go the right way. This missed our marks. The measurements disagree too: monoclinic ZrO2 has 3.45 J/m² by its heat of solution (Radha et al., 2009), and 1.93 by that of adsorbing water (Drazin and Castro, 2015).", "r²SCAN+rVV10's shifts of the outer atoms, against 18 from diffraction on TiO2, Al2O3, MgO and ZnO: 64% off on average (our mark is 40%), and 12 are too large in size; 16 of 18 have the right sign. This missed our marks.", "The crystals' ionisation energies in HSE06, one-shot or self-consistent, against 9 from photoemission on oxides and GaN: 7% off on average (our mark is 10%), and 3 are too large in size; the changes between them are 71% off (mark 50%), and 24 of 27 go the right way. This missed our marks.", "A search with twice the effort, from another seed, found a lower form, by over 0.02 J/m², in 0 of 40 bare films that keep their phase. The largest gain was 0.00 J/m², or 0% of their mean surface energy.", "The records give the forms so found, but a film with no such start may have missed as much.", "In PBEsol, Quantum ESPRESSO's energies for each area differ from VASP's by 1.1% on average, in 82 of our bare films.", "On average over the 306 of our bare Hf0.5Zr0.5O2 films that had both, one-shot HSE06 differs from self-consistent HSE06 by 0.2% in the energy for each area, +0.05 eV (+0.6%) in the ionisation energy and +0.13 eV (+2.4%) in the gap."], "thickness_at_the_crystal's_density_nm": 0.55, "r²SCAN+rVV10_phase": "Of the 17 bonds that its middle has as cut, it has broken 0, and it has made 0 new. As vectors they lie 0.31 Å from the crystal's. The coordination there is 5.8. So it keeps its phase.", "energies": {"about": "The film's energy over that of its crystal, for the area of its two faces, so it's their mean.", "surface_energy_J_per_m2": {"r²SCAN+rVV10": 1.97, "r²SCAN": 1.744, "PBEsol": 1.646, "LDA": 1.898, "one-shot HSE06": 1.616, "HSE06": 1.613, "spread_as_percent_of_the_main_value": 18}, "the_compound's_usual_phase": "monoclinic (P2₁/c)", "the_film's_energy_over_that_phase's_crystal_meV_per_cation": {"r²SCAN+rVV10": 1540.9, "r²SCAN": 1364.3, "PBEsol": 1287.4, "LDA": 1484.8, "one-shot HSE06": 1264.2, "HSE06": 1261.3}}, "r²SCAN+rVV10_stress": {"about": "The film's stress beyond its crystal's, as the mean of its two faces. It's positive where a face would shrink, and x is along the cell's first axis.", "surface_stress_N_per_m": {"xx": -0.36, "yy": 4.0, "xy": 0.37}}, "levels_eV": {"the_top's_vacuum_over_the_bottom's": {"r²SCAN+rVV10": 0.75, "r²SCAN": 0.75, "PBEsol": 0.7, "LDA": 0.7, "HSE06": 0.8}, "about_the_edges": "Against the vacuum beside each face. The film's own edges are its last filled and first empty levels, wherever in the film they lie. The crystal's edges are those of the bulk, placed by the mean potential at the middle layers' cations, so they leave out surface states and confinement.", "the_film's_own_edges": {"r²SCAN+rVV10": {"top": {"ionisation_energy": 7.24, "electron_affinity": 3.41}, "bottom": {"ionisation_energy": 6.49, "electron_affinity": 2.66}, "gap": 3.83}, "one-shot HSE06": {"top": {"ionisation_energy": 8.0, "electron_affinity": 3.04}, "bottom": {"ionisation_energy": 7.26, "electron_affinity": 2.29}, "gap": 4.97}, "HSE06": {"top": {"ionisation_energy": 7.99, "electron_affinity": 3.15}, "bottom": {"ionisation_energy": 7.19, "electron_affinity": 2.35}, "gap": 4.84}}, "the_crystal's_edges": {"r²SCAN+rVV10": {"top": {"ionisation_energy": 7.18, "electron_affinity": 2.92}, "bottom": {"ionisation_energy": 6.44, "electron_affinity": 2.17}, "gap": 4.27}, "one-shot HSE06": {"top": {"ionisation_energy": 7.92, "electron_affinity": 2.47}, "bottom": {"ionisation_energy": 7.17, "electron_affinity": 1.73}, "gap": 5.45}, "HSE06": {"top": {"ionisation_energy": 7.91, "electron_affinity": 2.56}, "bottom": {"ionisation_energy": 7.11, "electron_affinity": 1.76}, "gap": 5.35}}}, "r²SCAN+rVV10_structure": {"about": "Coordinations are Hoppe's effective ones, with their weighted bond lengths. An anion's charge is Bader's, with its hydrogens'. A face's anions are those down to 1.2 Å under its outer layer of cations.", "space_group_within_0.05_A": "P1", "its_cut_leaves_two_like_faces": false, "the_crystal": {"coordination": 6.7, "bond_A": 2.134, "bader_charge_e": 2.66, "anions": ["4 O on 3 cations at 2.09 Å, -1.31 e", "4 O on 4 cations at 2.20 Å, -1.36 e"]}, "layers_of_cations_from_the_top": {"coordination": [5.0, 5.8, 4.5], "bond_A": [2.065, 2.099, 2.048], "bader_charge_e": [2.59, 2.63, 2.56]}, "spacings_between_them_A": [1.438, 2.034], "their_changes_from_the_crystal's_percent": [-6.5, -5.1], "each_face's_anions_and_any_foreign_ones_inside": {"top": ["2 O on 2 cations at 1.99 Å, -1.24 e", "3 O on 3 cations at 2.12 Å, -1.32 e"], "bottom": ["2 O on 2 cations at 1.99 Å, -1.25 e", "2 O on 3 cations at 2.17 Å, -1.33 e"]}, "cell_A": [[5.107, 0.0, 0.0], [0.842, 7.361, 0.0], [0.0, 0.0, 19.5]], "fractional_positions": {"O": "0.9708 0.6376 0.6420; 0.5026 0.9878 0.6214; 0.9872 0.1580 0.6003; 0.4744 0.3717 0.5697; 0.6709 0.6672 0.5395; 0.1684 0.8542 0.5175; 0.0543 0.4106 0.5059; 0.6794 0.0066 0.4938; 0.1904 0.1335 0.4415; 0.5746 0.4573 0.4232; 0.0661 0.6590 0.4059; 0.8340 0.1424 0.3580", "Zr": "0.8427 0.8763 0.5925; 0.3460 0.5916 0.4941; 0.9379 0.3656 0.4038", "Hf": "0.8399 0.4341 0.5921; 0.3305 0.1297 0.5429; 0.9515 0.9398 0.4246"}}, "run_times": ["a crystal's r²SCAN+rVV10 relaxation in VASP, with steps from PET-MAD, 5 runs (12 to 24 atoms): 246 to 776 s each on 16 vCPUs (AMD EPYC, Intel Xeon).", "a search of the faces with the learned potential PET-MAD, 2 runs (18 atoms): 141 to 244 s each on 16 vCPUs (Intel Xeon).", "a film's r²SCAN+rVV10 relaxation in VASP, with steps from PET-MAD, 2 runs (18 atoms): 394 to 487 s each on 8 vCPUs (Intel Xeon).", "relaxations with the learned potential PET-MAD (18 atoms): 25 s on 8 vCPUs (AMD EPYC).", "a film's single points in VASP, in r²SCAN+rVV10, r²SCAN, PBEsol and the LDA, with Bader's charges by critic2 (18 atoms): 424 s on 8 vCPUs (Intel Xeon).", "a film's one-shot HSE06 single point in VASP, after one in r²SCAN+rVV10 (18 atoms): 182 s on 16 vCPUs (AMD EPYC).", "a film's HSE06 single point in VASP, after one in r²SCAN+rVV10 (18 atoms): 705 s on 16 vCPUs (AMD EPYC).", "a crystal's single points in VASP, in r²SCAN+rVV10, r²SCAN, PBEsol and the LDA, with Bader's charges by critic2 (12 atoms): 194 s on 8 vCPUs (Intel Xeon).", "a crystal's one-shot HSE06 single point in VASP, after one in r²SCAN+rVV10, 2 runs (12 atoms): 210 to 284 s each on 8 vCPUs (AMD EPYC).", "a crystal's HSE06 single point in VASP, after one in r²SCAN+rVV10, 2 runs (12 atoms): 754 to 929 s each on 32 vCPUs (AMD EPYC, Intel Xeon).", "a crystal's single points in VASP, in r²SCAN+rVV10, r²SCAN, PBEsol and the LDA, with Bader's charges by critic2 (12 atoms): 322 s on 16 vCPUs (AMD EPYC)."]}